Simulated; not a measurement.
{"formula": "Li2Ba2SbP", "space_group": "P-6m2", "property": "relaxed structure and formation energy", "method": {"name": "r²SCAN+rVV10", "program": "dft"}, "notes": ["A learned potential took the relaxation's first steps, and DFT finished it. No distortion of lower symmetry was looked for, except any that an order of spins or orbitals brings, so the crystal may be unstable against one.", "The values with spin–orbit coupling rest on a further run, with no atom moved. All the others leave it out.", "The hull is built from a list of measured and predicted phases of these elements, in the same method. Most of those were relaxed by a learned potential and then loosely by DFT, which in a few left the potential's cell as it was.", "A label such as Li1 counts that element's sites, in the structure's order.", "Our list of phases has no other structure of this formula, so none was compared.", "Without spin–orbit coupling, a narrow gap in r²SCAN+rVV10 of a compound of Sb, Te, Hg or Tl can be too wide as well as too narrow.", "With spin–orbit coupling a gap in r²SCAN+rVV10 is usually too narrow, so it needn't be nearer the real one than the gap without."], "values": {"formation_energy_eV_per_atom": -1.105, "energy_above_hull_meV_per_atom": 27, "cohesive_energy_eV_per_atom": 3.44, "band_gap_eV": 1.07, "gap_is_direct": false, "least_direct_gap_eV": 1.15, "density_g_per_cm3": 4.29, "volume_Å3_per_atom": 28.47, "magnetic_order": "none", "formation_energy_with_spin_orbit_eV_per_atom": -1.106, "band_gap_with_spin_orbit_eV": 0.92, "least_direct_gap_with_spin_orbit_eV": 1.0, "dimensions_of_bonding": 3, "is_polar": false, "nearest_neighbours_Å": {"Li–P": 2.72, "Li–Sb": 2.72, "Ba–P": 3.44}, "neighbours": {"Li1": "3 P at 2.72 Å [LiP₃ trigonal plane]", "Li2": "3 Sb at 2.72 Å [trigonal plane]", "Ba": "3 P at 3.44 Å, 6 Li (3 at 3.44 and 3 at 3.59 Å) and 3 Sb at 3.59 Å", "Sb": "3 Li at 2.72 Å and 6 Ba at 3.59 Å", "P": "3 Li at 2.72 Å and 6 Ba at 3.44 Å"}, "lowest_mixture_of_other_formulas": [{"formula": "LiBaP", "space_group": "P6_3/mmc", "share_of_atoms": 0.5, "formation_energy_eV_per_atom": -1.116, "structure_is_from": "the Materials Project"}, {"formula": "LiBaSb", "space_group": "P6_3/mmc", "share_of_atoms": 0.5, "formation_energy_eV_per_atom": -1.148, "structure_is_from": "the Materials Project"}], "energy_above_that_mixture_meV_per_atom": 27}, "structure": {"cell": {"a": 4.709, "c": 8.895}, "sites": [["Li", "1a", 0, 0, 0], ["Li", "1d", "1/3", "2/3", 0.5], ["Ba", "2i", "2/3", "1/3", 0.2367], ["Sb", "1b", 0, 0, 0.5], ["P", "1c", "1/3", "2/3", 0]], "relaxed_in": "r²SCAN+rVV10", "before_relaxation": {"source": "a calculated one from the Open Quantum Materials Database", "space_group": "P-6m2", "cell": {"a": 4.718, "c": 8.933}, "sites": [["Li", "1a", 0, 0, 0], ["Li", "1d", "1/3", "2/3", 0.5], ["Ba", "2i", "2/3", "1/3", 0.2365], ["Sb", "1b", 0, 0, 0.5], ["P", "1c", "1/3", "2/3", 0]]}}, "notes_on_the_results": {"notes": ["Through its 3 P, Li1 shares edges with 6 Ba, and corners with 6 Li (Li–P–Li 120°) and 6 Ba. Through its 3 P, Ba shares a face with 1 Ba, edges with 3 Li, and corners with 3 Li and 12 Ba (Ba–P–Ba 86 to 133°). That count leaves out Sb.", "The formation energy is relative to bcc Li, bcc Ba, rhombohedral Sb and black P (measured enthalpies usually start from red P or else from white P, which lies higher).", "No moments survive from a start with parallel spins.", "The band gap is indirect, from Γ to M. The least direct gap lies at Γ."], "on_the_method": {"known_error": "On compounds with a large volume per atom in our tests, it missed measured formation enthalpies by 0.06 eV per atom and volumes by 1.7% on average. Its competing phases and elements may have used any of our builds. Put on one zero, their energies agreed within 0.13 meV per atom in nine of ten, but about one magnetic run in fifty ended in another state."}}, "run_times": {"relaxation_and_ground_state": ["The learned potential PET-MAD, first guess at the structure, which DFT may not use (6 atoms): 13 s on 4 vCPUs (AMD EPYC).", "r²SCAN+rVV10 single point, 3 runs (6 atoms): from 8 s (75 k-points) to 12 s (75 k-points, spin-polarised) on 4 vCPUs (Intel Xeon), summing to 31 s.", "r²SCAN+rVV10 relaxation (6 atoms, 75 k-points, 5 steps): 13 s on 4 vCPUs (Intel Xeon).", "r²SCAN+rVV10 single point with band energies, 2 runs (6 atoms, 75 k-points): 8 s (bands at 18 k-points) and 12 s (bands at 56 k-points) on 4 vCPUs (Intel Xeon).", "r²SCAN+rVV10+SOC single point with band energies (6 atoms, 75 k-points, bands at 8 k-points): 12 s on 4 vCPUs (Intel Xeon).", "r²SCAN+rVV10+SOC single point with band energies (6 atoms, 75 k-points, with a search for the band edges over many further k-points): 12 s on 16 vCPUs (Intel Xeon).", "Together these used 9.1 vCPU-minutes."]}}